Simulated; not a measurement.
{"formula": "Ra2PbO4", "space_group": "I4/mmm", "property": "spin–orbit splittings at the band edges", "method": {"name": "r²SCAN with spin–orbit coupling", "program": "dft", "known_error": "In our tests on 11 semiconductors with no atom heavier than tellurium, r²SCAN's split-off energies were typically 5% under the measured ones (in Carrier and Wei, arXiv:cond-mat/0403409), while its gaps are usually too narrow, and its spin splittings have had only one test against measurement (Sakano et al., arXiv:1205.3005)."}, "notes": ["The bands, and so the gap, were made self-consistent with spin–orbit coupling, with no atom moved.", "The crystal has an inversion, which with time reversal keeps every level twofold, so no band's spins are split.", "Coordinates of k are in the reciprocal axes of the conventional cell.", "The remaining notes are on the crystal's structure and ground state.", "Rough estimates, from structures that learned potentials relaxed, put some other structures of this formula higher, and DFT didn't calculate them.", "Nearly all the compounds of Ra from which the hull is built are copies of like elements' compounds, so a missing competing phase is likelier than usual.", "The gap in r²SCAN is typically 20 to 30% too narrow, by our tests."], "structure": {"cell": {"a": 4.38, "c": 13.673}, "sites": [["Ra", "4e", 0, 0, 0.3558], ["Pb", "2a", 0, 0, 0], ["O", "4c", 0, 0.5, 0], ["O", "4e", 0, 0, 0.1579]], "relaxed_in": "r²SCAN", "starting_structure": "a guess, made by putting other elements into another crystal's structure, with its cell estimated from like compounds, by learned potentials and a fit to DFT's volumes"}, "values": {"r²SCAN_gap_without_the_coupling_eV": 1.55, "r²SCAN_gap_with_the_coupling_eV": 1.49, "valence_top_at": "zone-boundary point k = (0.5, 0.5, 0)", "conduction_bottom_at": "Γ", "valence_spin_splitting_meV": 0, "valence_spin_splitting_coefficient_α_eV_Å": 0, "conduction_spin_splitting_meV": 0, "conduction_spin_splitting_coefficient_α_eV_Å": 0}, "ground_state": {"method": "r²SCAN", "program": "dft", "energy_above_hull_meV_per_atom": 0, "magnetic_order": "none"}, "notes_on_the_results": {"notes": ["Without the coupling, neither edge is a threefold level that lies clear of the other bands, so no split-off energy is given."]}, "run_times": {"this_property": ["r²SCAN+SOC single point with band energies (7 atoms, 64 k-points, with a search for the band edges over many further k-points): 36 s on 16 vCPUs (AMD EPYC)."]}}